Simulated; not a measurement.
{"formula": "Nb2WO6", "space_group": "P4_2/mnm", "property": "band gap and magnetic moments under pressure", "method": {"name": "r²SCAN+U (U = 3 eV on W), from cells of slightly less and more volume with the shape and atoms relaxed, at 0 K", "program": "dft", "known_error": "In our tests of r²SCAN on nine mostly stiff crystals without moments, the gap's dE/d ln V was on average 1.0 eV from the measured one and its dE/dP 7 meV per GPa, though a soft crystal's error per GPa can be many times that, and those tests say nothing of a magnet's slopes."}, "notes": ["The slopes leave out spin–orbit coupling, which can change them.", "The remaining notes are on the crystal's structure and ground state.", "The gap in r²SCAN+U may be too narrow, but a U on Mo or W can also open a gap in a crystal that is really a metal.", "The magnetic orders were compared without spin–orbit coupling, which is strong on W, and can change which is lowest.", "r²SCAN+U can choose the wrong magnetic order, or give one to a crystal that really has none."], "caution": "Some of these results are doubtful; see the notes after them.", "structure": {"cell": {"a": 4.844, "c": 9.114}, "sites": [["Nb", "4e", 0, 0, 0.3378], ["W", "2a", 0, 0, 0], ["O", "4f", 0.2995, 0.2995, 0], ["O", "8j", 0.2928, 0.2928, 0.328]], "relaxed_in": "r²SCAN+U (U = 3 eV on W)", "starting_structure": "a guess, made by putting other elements into another crystal's structure, and relaxing or resizing it with learned potentials"}, "values": {"gap_slope_with_pressure_meV_per_GPa": 2.8, "gap_slope_with_log_volume_eV": -0.67, "least_direct_gap_slope_with_log_volume_eV": -1.22, "log_moment_slope_with_log_volume": 0.49, "hydrostatic_bulk_modulus_GPa": 242}, "ground_state": {"method": "r²SCAN+U", "program": "dft", "energy_above_hull_meV_per_atom": 82, "band_gap_eV": 0.28, "band_gap_with_spin_orbit_eV": 0.28, "magnetic_order": "antiferromagnetic", "kind_of_order_is_decided_in_this_method": false}, "notes_on_the_results": {"notes": ["With 1% less and more volume (steps of 0.01 in ln V), and the shape and atoms relaxed, in the same magnetic order, the pressure changes by +2.48 and −2.37 GPa, which is a bulk modulus of 242 GPa. Each 1% of volume changes a by 0.30% and c by 0.40%.", "The r²SCAN+U gap changes by +6 meV when squeezed and by −7 meV when stretched, so dE/d ln V is −0.67 eV and dE/dP is 2.8 meV per GPa.", "The least direct gap changes by +12 meV when squeezed and by −13 meV when stretched, so its dE/d ln V is −1.22 eV and its dE/dP is 5.0 meV per GPa.", "The integral of the spin density's size, which is 0.42 μB per atom, changes by −0.50% when squeezed and by +0.48% when stretched, so d ln m/d ln V is 0.49.", "A slope of under 1 eV in the volume is within the method's error, so even its sign is unsure.", "The remaining notes are on the crystal's structure and ground state.", "The lowest calculated mixture of competing phases rests on the fitted energy of W, with which that metal's compounds are usually off by 0.1 eV for each of its atoms, and seldom by over 0.3. Alloys and other metal-rich compounds of W are left out in r²SCAN+U, and one of them might lower the mixture.", "Against the structure on which the magnetic orders were first compared, the lowest one's relaxation strains the crystal by up to 3.7% and shifts atoms by up to 0.12 Å."]}, "run_times": {"this_property": ["r²SCAN+U relaxation in a fixed cell, 5 runs (18 atoms, 192 k-points, spin-polarised): from 10 s (1 step) to 32 s (5 steps) on 16 vCPUs, summing to 89 s.", "r²SCAN+U single point with band energies, 3 runs (18 atoms, 192 k-points, bands at 108 k-points, spin-polarised): 14 to 17 s each on 16 vCPUs (AMD EPYC), summing to 46 s.", "Together these used 36 vCPU-minutes."]}}